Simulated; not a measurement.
{"series": "Rh(hfac)* → Rh* + hfac* (hfac is hexafluoroacetylacetonate, C5HO2F6), on the clean faces of conductors", "what_changes": "the face", "about": "These values are gathered from the members' own records, and the series may have further members that aren't given here. A pair of members is compared in the methods that have both. The methods disagree on it if two put it in opposite orders, each by more than any stated margin, and it's otherwise too close to tell if one is within that margin. Signs are counted likewise. A percentage is null where the mean size is within the margin. Agreement between methods doesn't show that they're right.", "quantities": [{"quantity": "the reaction's energy, in eV", "methods_and_checks": ["Plane-wave PAW DFT. rev-vdW-DF2 made the structures and vibrations, from starts that learned potentials proposed, and r²SCAN+rVV10, optB88-vdW and RPBE are single points on those structures. optB88-vdW is close kin to rev-vdW-DF2, so their agreement shows little, and RPBE has no dispersion, so it binds large fragments too weakly. A star marks what is adsorbed. Each fragment is alone in its cell on a clean face, where a film that grows is crowded and rough. Energies are electronic, with no zero-point energy unless they say so. Against 9 binding energies of H, O and small molecules on Ru, Rh and Ir, derived from measurements, the mean absolute error was 0.33 eV (29% of the mean size) in rev-vdW-DF2, 0.49 (43%) in r²SCAN+rVV10, 0.33 (29%) in optB88-vdW and 0.29 (25%) in RPBE. In rev-vdW-DF2, all of them were too strong. RPBE's error is mostly that of NH₃ and two alkanes, which it binds too weakly or not at all. In rev-vdW-DF2, 7 differences between them of over 0.2 eV (0.61 on average) were 25% off, and 100% had the right sign. So rev-vdW-DF2 missed our pass mark (0.2 eV and 25%, with differences under 50% off and 85% right in sign). Trends between faces are barely tested. No measured case had a halogen, a precursor or a large ligand, or was on Mo or a compound. In all 26 whole reactions that were checked against tabulated enthalpies (of metal halides, carbonyls and RuO₄), all four methods put the way from the gaseous precursor to the film too far uphill, by a mean 1.6 to 1.9 eV a molecule (47% to 57% of the mean size). Their spread doesn't show this error, and how it's shared among the steps is unknown."], "members": [{"member": "Rh(100)", "rev-vdW-DF2": -0.06, "r²SCAN+rVV10": -0.02, "optB88-vdW": -0.07, "RPBE": -0.18}, {"member": "Rh(111)", "rev-vdW-DF2": 0.09, "r²SCAN+rVV10": 0.03, "optB88-vdW": 0.15, "RPBE": 0.21}, {"member": "Rh(211)", "rev-vdW-DF2": 0.01, "r²SCAN+rVV10": -0.07, "optB88-vdW": 0.06, "RPBE": 0.44}], "agreement": {"margin": 0.05, "all methods but RPBE": {"on_each_member's_sign": {"agree": 0, "disagree": 1, "too_close_to_tell": 2}, "on_each_pair's_order": {"agree": 1, "disagree": 0, "too_close_to_tell": 2}}, "all methods": {"on_each_member's_sign": {"agree": 0, "disagree": 1, "too_close_to_tell": 2}, "on_each_pair's_order": {"agree": 0, "disagree": 1, "too_close_to_tell": 2}}, "r²SCAN+rVV10 against rev-vdW-DF2": {"on_each_member's_sign": {"agree": 0, "disagree": 0, "too_close_to_tell": 3}, "on_each_pair's_order": {"agree": 1, "disagree": 0, "too_close_to_tell": 2}, "mean_difference": -0.0333, "mean_absolute_difference_as_percent_of_the_mean_size": 112.5, "mean_absolute_difference_in_changes_between_members_as_percent_of_their_mean_size": 80.0}, "optB88-vdW against rev-vdW-DF2": {"on_each_member's_sign": {"agree": 2, "disagree": 0, "too_close_to_tell": 1}, "on_each_pair's_order": {"agree": 3, "disagree": 0}, "mean_difference": 0.0333, "mean_absolute_difference_as_percent_of_the_mean_size": 75.0, "mean_absolute_difference_in_changes_between_members_as_percent_of_their_mean_size": 46.7}, "RPBE against rev-vdW-DF2": {"on_each_member's_sign": {"agree": 2, "disagree": 0, "too_close_to_tell": 1}, "on_each_pair's_order": {"agree": 2, "disagree": 1}, "mean_difference": 0.143, "mean_absolute_difference_as_percent_of_the_mean_size": 418.7, "mean_absolute_difference_in_changes_between_members_as_percent_of_their_mean_size": 366.7}}}, {"quantity": "the barrier, as the rise from the reactants to the highest of them, the top and the products, in eV", "methods_and_checks": ["Plane-wave PAW DFT. rev-vdW-DF2 made the structures and vibrations, from starts that learned potentials proposed, and r²SCAN+rVV10, optB88-vdW and RPBE are single points on those structures. optB88-vdW is close kin to rev-vdW-DF2, so their agreement shows little, and RPBE has no dispersion, so it binds large fragments too weakly. A star marks what is adsorbed. Each fragment is alone in its cell on a clean face, where a film that grows is crowded and rough. Energies are electronic, with no zero-point energy unless they say so. Against 15 barriers of small molecules on Ru, Rh, Ir and NiAl, derived from measurements (three are those of functionals that match molecular beams, one of them RPBE), the mean absolute error was 0.41 eV (46% of the mean size) in rev-vdW-DF2, 0.50 (55%) in r²SCAN+rVV10, 0.35 (39%) in optB88-vdW and 0.16 (18%) in RPBE. On average rev-vdW-DF2 put the 7 from the gas 0.56 eV (77%) too low, the 5 splittings on the surface 0.29 eV (31%) too low and the 3 recombinations 0.28 eV (22%) too high. In rev-vdW-DF2, 29 differences between them of over 0.2 eV (0.87 on average) were 58% off, and 86% had the right sign. So rev-vdW-DF2 missed our pass mark (0.2 eV and 25%, with differences under 50% off and 85% right in sign). RPBE met it. Trends between faces are barely tested. No measured case had a halogen, a precursor or a large ligand, or was on Mo or a silicide. In all 26 whole reactions that were checked against tabulated enthalpies (of metal halides, carbonyls and RuO₄), all four methods put the way from the gaseous precursor to the film too far uphill, by a mean 1.6 to 1.9 eV a molecule (47% to 57% of the mean size). Their spread doesn't show this error, and how it's shared among the steps is unknown."], "members": [{"member": "Rh(100)", "rev-vdW-DF2": 0.33, "r²SCAN+rVV10": 0.31, "optB88-vdW": 0.32, "RPBE": 0.39}, {"member": "Rh(111)", "rev-vdW-DF2": 0.37, "r²SCAN+rVV10": 0.32, "optB88-vdW": 0.41, "RPBE": 0.54}, {"member": "Rh(211)", "note": "The saddle's mode hardly changes the reacting Rh–O distance, so it's mainly another motion, such as a turn, a slide or an approach to the slab. ", "rev-vdW-DF2": 0.74, "r²SCAN+rVV10": 0.74, "optB88-vdW": 0.7, "RPBE": 0.58}], "agreement": {"margin": 0.05, "all methods but RPBE": {"on_each_member's_sign": {"agree": 3, "disagree": 0}, "on_each_pair's_order": {"agree": 2, "disagree": 0, "too_close_to_tell": 1}}, "all methods": {"on_each_member's_sign": {"agree": 3, "disagree": 0}, "on_each_pair's_order": {"agree": 1, "disagree": 0, "too_close_to_tell": 2}}, "r²SCAN+rVV10 against rev-vdW-DF2": {"on_each_member's_sign": {"agree": 3, "disagree": 0}, "on_each_pair's_order": {"agree": 2, "disagree": 0, "too_close_to_tell": 1}, "mean_difference": -0.0233, "mean_absolute_difference_as_percent_of_the_mean_size": 4.9, "mean_absolute_difference_in_changes_between_members_as_percent_of_their_mean_size": 12.2}, "optB88-vdW against rev-vdW-DF2": {"on_each_member's_sign": {"agree": 3, "disagree": 0}, "on_each_pair's_order": {"agree": 2, "disagree": 0, "too_close_to_tell": 1}, "mean_difference": -0.00333, "mean_absolute_difference_as_percent_of_the_mean_size": 6.3, "mean_absolute_difference_in_changes_between_members_as_percent_of_their_mean_size": 19.5}, "RPBE against rev-vdW-DF2": {"on_each_member's_sign": {"agree": 3, "disagree": 0}, "on_each_pair's_order": {"agree": 1, "disagree": 0, "too_close_to_tell": 2}, "mean_difference": 0.0233, "mean_absolute_difference_as_percent_of_the_mean_size": 27.1, "mean_absolute_difference_in_changes_between_members_as_percent_of_their_mean_size": 80.5}}}]}